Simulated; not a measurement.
{"formula": "La6Pd6P17", "space_group": "I-43m", "property": "Bader charges", "method": {"name": "r²SCAN, with Bader's analysis of the density", "program": "our DFT code", "known_error": "In our tests on over 100 crystals, our DFT code's and VASP's mean charges of an element differed by 0.01 e in the median, and by about 0.3 e at most, in perchlorates, where our DFT code's match a calculation with all the electrons."}, "notes": ["Sites are numbered by element in the order of the structure's list, and are given only where an element's atoms differ by 0.05 e or more.", "A Bader charge is not an oxidation state: in a salt it's usually smaller, and in an alloy it also counts how the atoms share the space.", "Our own script averages the atoms' charges, and gives any maximum of the density on a bond between two like atoms of a non-metal or metalloid to those atoms.", "Electrons between the atoms, as in an electride, count as an atom's unless the density has a maximum there."], "structure": {"cell": {"a": 10.475}, "sites": [["La", "12e", 0.2858, 0, 0], ["Pd", "12d", 0.25, 0.5, 0], ["P", "2a", 0, 0, 0], ["P", "8c", 0.2187, 0.2187, 0.2187], ["P", "24g", 0.2088, 0.2088, 0.429]], "relaxed_in": "r²SCAN", "starting_structure": "a measured one from the Crystallography Open Database"}, "values": {"mean_charges_e": {"La": 1.72, "Pd": -0.33, "P": -0.49}, "charges_of_unlike_sites_e": {"P1": -1.69, "P2": -0.38, "P3": -0.43}, "mean_basin_volumes_Å3": {"La": 21.9, "Pd": 19.4, "P": 19.2}}, "ground_state": {"method": "r²SCAN", "program": "our DFT code", "energy_above_hull_meV_per_atom": 3, "magnetic_order": "none"}, "run_times": {"this_property": ["Our DFT code, r²SCAN single point with Bader charges (29 atoms, 6×6×6 k-mesh): 32 s on 16 vCPUs (Intel Xeon)."]}}